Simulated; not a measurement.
{"formula": "Y2RhSi3", "space_group": "P6_3/mmc", "property": "electron–phonon coupling and superconductivity", "method": {"name": "Harmonic phonons and their coupling to the electrons by linear response in r²SCAN, without spin–orbit coupling, and then the isotropic Eliashberg equations, with an assumed μ* of 0.13, the conventional value (arXiv:cond-mat/9604124), which we take at the phonons' root mean square energy", "program": "dft", "known_error": "In our tests on 39 superconductors it gave 0.3 to 5.5 times the measured transition temperature, and typically 1.3 times, on 20 its λ was typically 1.5 times the value inferred from experiment, and a few metals that hardly superconduct, or don't, got transitions of up to 12 K."}, "notes": ["The mesh of phonons stands for a supercell 16 Å wide. The electrons' smearing of 0.4 eV, with which the phonons were calculated, can hide a weak charge-density wave. For the sums over the Fermi surface, the phonons and their coupling were interpolated onto a much denser mesh.", "A transition temperature of zero means that none was found down to 0.1 K."], "caution": "Some of these results are doubtful; see the notes after them.", "values": {"electron_phonon_coupling_lambda": 0.26, "lambda_by_the_element_that_moves": {"Y": 0.09, "Rh": 0.05, "Si": 0.12}, "three_lowest_branches_share_of_lambda_percent": 7, "most_strongly_coupled_share_of_the_zone_that_gives_half_of_lambda_percent": 45, "superconducting_temperature_K": 0.0, "superconducting_temperature_at_other_mu_star_K": {"0.10": 0, "0.16": 0}, "superconducting_temperature_anisotropic_K": 0.0, "sommerfeld_coefficient_with_phonon_enhancement_mJ_per_K2_per_mol_of_formula_units": 4.6, "states_of_both_spins_at_fermi_level_per_eV_per_atom": 0.26, "plasma_energy_eV": 2.9, "root_mean_square_fermi_speed_1e6_m_per_s": 0.48, "coupling_weighted_logarithmic_mean_phonon_energy_meV": 21, "coupling_weighted_root_mean_square_phonon_energy_meV": 26, "lambda_times_mean_square_phonon_energy_meV2": 180, "phonon_energy_below_which_half_of_lambda_lies_meV": 20, "highest_phonon_energy_meV": 57}, "structure": {"cell": {"a": 8.139, "c": 7.965}, "sites": [["Y", "2b", 0, 0, 0.25], ["Y", "6h", 0.4927, 0.9854, 0.25], ["Rh", "4f", "1/3", "2/3", 0.5282], ["Si", "12k", 0.1672, 0.3344, 0.5001]], "relaxed_in": "r²SCAN", "starting_structure": "a calculated one from the Materials Project"}, "ground_state": {"method": "r²SCAN", "program": "dft", "energy_above_hull_meV_per_atom": 0, "magnetic_order": "none"}, "notes_on_the_results": {"notes": ["With an eighth of the points on the mesh for the Fermi surface, λ comes out 1% lower. The full mesh's density of states is within 3% of the converged one. The phonons' own mesh wasn't refined."]}, "run_times": {"this_property": ["r²SCAN single point (24 atoms, 3×3×3 k-mesh): 12 s on 4 vCPUs (AMD EPYC).", "r²SCAN single point (24 atoms, 252 k-points): 10 s on 16 vCPUs (AMD EPYC).", "r²SCAN relaxation (24 atoms, 5×5×5 k-mesh, 2 steps): 10 s on 16 vCPUs (AMD EPYC).", "r²SCAN DFPT electron–phonon coupling with its ground state, Boltzmann resistivity and Eliashberg equations (24 atoms, 4×4×4 k-mesh, 2×2×2 q-mesh, 10×10×10 fine k- and q-mesh): 36 min on 60 vCPUs (Intel Xeon).", "Together these used 37 vCPU-hours."]}}